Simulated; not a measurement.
{"formula": "CaMgAu2Ga2", "space_group": "P-3m1", "property": "Mössbauer parameters", "of": {"nucleus": "197Au"}, "method": {"name": "r²SCAN", "program": "dft", "known_error": "Those of linear gold(I) were 11 to 38% too small, and those of square-planar gold(III) up to 1.9 mm/s off, most of all where the measured one is near zero."}, "notes": ["Spin–orbit coupling is left out, which can move the gradients at and beside Au. In our tests it moved some heavy elements' by next to nothing, and Bi's in Bi₂Se₃ by over half.", "The line was fitted to shifts from −1.47 to +2.45 mm/s, so one outside that range may be further off."], "structure": {"cell": {"a": 4.431, "c": 7.075}, "sites": [["Ca", "1a", 0, 0, 0], ["Mg", "1b", 0, 0, 0.5], ["Au", "2d", "1/3", "2/3", 0.2976], ["Ga", "2d", "1/3", "2/3", 0.7128]], "relaxed_in": "r²SCAN", "starting_structure": "a calculated one from the Alexandria database"}, "values": {"sites": {"Au": {"isomer_shift_mm_per_s": null, "quadrupole_splitting_mm_per_s": 2.17, "Vzz_1e21_V_per_m2": 20.5, "asymmetry": 0, "Vzz_axis": "along c"}}}, "ground_state": {"method": "r²SCAN", "program": "dft", "energy_above_hull_meV_per_atom": 1, "magnetic_order": "none"}, "notes_on_the_results": {"notes": ["The parameters are for atoms at rest. Velocities are for the γ ray of 77.3 keV. The splitting has the sign of eQVzz, for the ground level's tabulated quadrupole moment Q of +547 mb (Stone, IAEA, INDC(NDS)-0833, 2021).", "At Au the isomer shift comes out as +4.83 mm/s.", "By Löwdin's projections in the DFT code, Au's d orbitals hold 9.62 electrons, and dxy + dx²−y² − (dxz + dyz)/2 − dz² is −0.05, with z along the axis of Vzz. These counts move charge from anions to cations, so they compare only between sites with like neighbours, and to about 0.03 electron. A positive imbalance makes Vzz more positive, but uneven p orbitals, which aren't counted, often outweigh it.", "The isomer shift is against a source in Pt, from the density at the nucleus by a straight line that is fitted to the measured shifts of 12 sites. It misses those by nearly a fifth of their range, so the shift isn't given as a value."]}, "run_times": {"this_property": ["r²SCAN single point with electric field gradients (6 atoms, 3,600 k-points): 73 s on 4 vCPUs (Intel Xeon).", "r²SCAN single point with electric field gradients on a coarser k-mesh as a check (6 atoms, 1,764 k-points): 28 s on 4 vCPUs (Intel Xeon).", "r²SCAN single point (6 atoms, 847 k-points): 18 s on 4 vCPUs (AMD EPYC).", "Together these used 7.9 vCPU-minutes."]}}